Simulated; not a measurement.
{"formula": "Na3Mn2USe6", "space_group": "C2/m", "property": "relaxed structure and formation energy", "method": {"name": "r²SCAN", "program": "dft", "known_error": "On compounds of Pa to Cm in our tests, with or without rVV10, it missed over 50 measured formation enthalpies by 0.07 to 0.08 eV per atom and 147 volumes by 2.2% on average. Its competing phases and elements may have used any of our builds. Put on one zero, their energies agreed within 0.13 meV per atom in nine of ten, but about one magnetic run in fifty ended in another state."}, "notes": ["A learned potential took the relaxation's first steps, and DFT finished it. No distortion of lower symmetry was looked for, except any that an order of spins or orbitals brings, so the crystal may be unstable against one.", "The values with spin–orbit coupling rest on a further run, with no atom moved and the spins started along c. All the others leave it out. With Pa to Cm we haven't tested the coupling's effect on the formation energy against measurement, and it can differ much between functionals and between programs.", "The hull is built from a list of measured and predicted phases of these elements, in the same method. Most of those were relaxed by a learned potential and then loosely by DFT, which in a few left the potential's cell as it was.", "In our tests the cohesive energies of 22 transition metals missed by 0.4 eV per atom on average, and a compound carries its elements' errors in proportion.", "In our tests the cohesive energies of Th to Cm missed by up to 1 eV per atom.", "A label such as Na1 counts that element's sites, in the structure's order.", "Our list of phases has no other structure of this formula, so none was compared.", "A partly filled 5f shell has several states in r²SCAN, and a calculation can end in one that is up to 0.1 eV per atom above the lowest, with another gap and another ranking of the magnetic orders.", "The moments on uranium are the spins alone, without the orbital moment, which opposes the spin and is usually as large or larger. The real moments on uranium, and their order, may be quite different, or they may vanish.", "Uranium has no stable isotope, so this crystal is radioactive.", "r²SCAN can choose the wrong magnetic order, or give one to a crystal that really has none."], "caution": "Some of these results are doubtful; see the notes after them.", "values": {"formation_energy_eV_per_atom": -1.291, "energy_above_hull_meV_per_atom": 0, "cohesive_energy_eV_per_atom": 3.82, "band_gap_eV": 0.48, "gap_is_direct": false, "least_direct_gap_eV": 0.61, "density_g_per_cm3": 5.26, "volume_Å3_per_atom": 23.41, "magnetic_order": "ferromagnetic", "kind_of_order_is_decided_in_this_method": false, "net_moment_μB_per_formula_unit": 11.0, "formation_energy_with_spin_orbit_eV_per_atom": -1.298, "band_gap_with_spin_orbit_eV": 0.47, "dimensions_of_bonding": 3, "is_polar": false, "nearest_neighbours_Å": {"Mn–Se": 2.74, "U–Se": 2.77, "Na–Se": 2.97}, "neighbours": {"Na1": "6 Se (2 at 2.97 and 4 at 2.99 Å) [NaSe₆ octahedron, angles 83 to 97°]", "Na2": "6 Se (2 at 2.97 and 4 at 2.99 Å) [NaSe₆ octahedron, angles 83 to 98°]", "Mn": "6 Se at 2.74 Å [MnSe₆ octahedron]", "U": "6 Se at 2.77 Å [USe₆ octahedron]", "Se1": "2 Mn at 2.74 Å, 1 U at 2.77 Å and 3 Na (1 at 2.97 and 2 at 2.99 Å)", "Se2": "2 Mn at 2.74 Å, 1 U at 2.77 Å and 3 Na (1 at 2.97 and 2 at 2.99 Å)"}, "shortest_distances_of_other_pairs_Å": {"Na–Na": 3.94, "Mn–U": 3.95, "Mn–Mn": 3.95}, "lowest_mixture_of_other_formulas": [{"formula": "Na3USe4", "space_group": "P2/c", "share_of_atoms": 0.667, "formation_energy_eV_per_atom": -1.454, "structure_is_from": "Alexandria"}, {"formula": "MnSe", "space_group": "F-43m", "share_of_atoms": 0.333, "formation_energy_eV_per_atom": -0.94, "structure_is_from": "the Materials Project"}], "energy_above_that_mixture_meV_per_atom": -9}, "structure": {"cell": {"a": 6.849, "b": 11.861, "c": 7.284, "beta": 108.26}, "sites": [["Na", "2a", 0, 0, 0], ["Na", "4g", 0, 0.3341, 0], ["Mn", "4h", 0, 0.1668, 0.5], ["U", "2d", 0, 0.5, 0.5], ["Se", "4i", 0.2369, 0, 0.7213], ["Se", "8j", 0.2423, 0.3315, 0.7222]], "relaxed_in": "r²SCAN", "before_relaxation": {"source": "a calculated one from the Alexandria database", "space_group": "C2/m", "cell": {"a": 6.85, "b": 11.859, "c": 7.364, "beta": 108.06}, "sites": [["Na", "2a", 0, 0, 0], ["Na", "4g", 0, 0.3343, 0], ["Mn", "4h", 0, 0.1667, 0.5], ["U", "2d", 0, 0.5, 0.5], ["Se", "4i", 0.2353, 0, 0.7185], ["Se", "8j", 0.2415, 0.3313, 0.7194]]}}, "notes_on_the_results": {"notes": ["Through its 6 Se, each Na shares edges with 6 Na, 4 Mn and 2 U, and corners with 4 Mn and 2 U. Through its 6 Se, Mn shares edges with 6 Na, 3 Mn and 3 U, and corners with 6 Na. Through its 6 Se, U shares edges with 6 Na and 6 Mn, and corners with 6 Na.", "The formation energy is relative to bcc Na, antiferromagnetic δ-Mn (lower in r²SCAN than its usual form), α-U and trigonal Se.", "The MnSe in the mixture lies 40 meV per atom below its usual form, which is in space group Fm-3m (COD 1541251).", "The relaxed crystal is itself among the listed phases, one from Alexandria.", "The magnetic order is undecided, since the lowest states are too close to rank with confidence.", "The gap depends on the order: in r²SCAN and on the same k-points, another state, with opposed spins and no net moment, has a gap that is 0.18 eV wider.", "The band gap is indirect, from a point near k = (0.35, 1, −0.36) to the zone-boundary point k = (0, 0, 0.5). Both edges of the gap belong to the majority spin. The least direct gap within one spin lies at a point near k = (0.25, 0, 0.37). r²SCAN puts the filled 5f levels of uranium too high and the empty ones too low, so the real gap may be much wider than r²SCAN's. Here k is in the reciprocal axes of the conventional cell.", "Spin–orbit coupling changes the gap by at most a third, and on average narrows the direct gaps by under a third of the least one, so the bands are taken not to be inverted by it."]}, "run_times": {"relaxation_and_ground_state": ["The learned potential PET-OMat, first guess at the structure, which DFT may not use (12 atoms): 11 s on 4 vCPUs (AMD EPYC).", "r²SCAN single point, 2 runs (12 atoms, spin-polarised): 14 s (32 k-points) and 37 s (80 k-points, light settings) on 4 vCPUs.", "r²SCAN single point, 27 runs (spin-polarised): from 10 s (12 atoms, 84 k-points, light settings) to 55 s (48 atoms, 25 k-points, light settings) on 16 vCPUs, summing to 13 min.", "r²SCAN relaxation, 2 runs (12 atoms, 84 k-points, spin-polarised): 98 s (6 steps) and 2.1 min (4 steps) on 16 vCPUs (Intel Xeon).", "r²SCAN single point with band energies, 5 runs (12 atoms, spin-polarised): from 13 s (45 k-points, bands at 18 k-points) to 54 s (192 k-points, bands at 45 k-points) on 16 vCPUs (Intel Xeon), summing to 2.6 min.", "r²SCAN+SOC single point with band energies, 2 runs (12 atoms, 45 k-points): 40 s (bands at 18 k-points) and 54 s (with a search for the band edges over many further k-points) on 16 vCPUs (Intel Xeon).", "Together these used 5.6 vCPU-hours."]}}